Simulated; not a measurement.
{"formula": "CaY2Se4", "space_group": "Cmcm", "property": "effective masses", "method": {"name": "r²SCAN+rVV10 without spin–orbit coupling or phonons, as the bare bands' conductivity masses, averaged over each edge's carriers at 300 K", "program": "The DFT code and BoltzTraP2 26.3.1", "known_error": "In our tests against HSE06 with spin–orbit coupling, r²SCAN's mean masses were 8% off for the electrons of 12 semiconductors and 13% off for the holes of nine, which were mostly too light."}, "notes": ["A carrier's mass is the harmonic mean over directions.", "The distance to the next band is the least at one k-point, among the states within 0.1 eV of the edge.", "Coordinates of k are in the reciprocal axes of the conventional cell.", "The remaining notes are on the crystal's structure and ground state.", "The gap in r²SCAN+rVV10 is typically 20 to 30% too narrow, by our tests."], "caution": "The crystal's structure or ground state is in some doubt; see the notes after the results.", "values": {"electron_mass_mₑ": 0.56, "electron_masses_by_direction_mₑ": {"along a": 0.28, "along b": 0.88, "along c": 1.7}, "electron_density_of_states_mass_mₑ": 0.74, "effective_density_of_conduction_states_at_300_K_per_cm3": 1.6e+19, "conduction_bottom_at": "zone-boundary point k = (0, 1, 0)", "distance_to_the_next_conduction_band_eV": 0.03, "hole_mass_mₑ": 0.7, "hole_masses_by_direction_mₑ": {"along c": 0.31, "along b": 1.3, "along a": 3.0}, "hole_density_of_states_mass_mₑ": 1.0, "effective_density_of_valence_states_at_300_K_per_cm3": 2.6e+19, "valence_top_at": "Γ", "distance_to_the_next_valence_band_eV": 0.15}, "structure": {"cell": {"a": 4.039, "b": 13.341, "c": 13.838}, "sites": [["Ca", "4c", 0, 0.1137, 0.25], ["Y", "8f", 0, 0.3657, 0.0709], ["Se", "4a", 0, 0, 0], ["Se", "4c", 0, 0.4595, 0.25], ["Se", "8f", 0, 0.2743, 0.619]], "relaxed_in": "r²SCAN+rVV10", "starting_structure": "a calculated one from the Alexandria database"}, "ground_state": {"method": "r²SCAN+rVV10", "program": "dft", "energy_above_hull_meV_per_atom": 16, "magnetic_order": "none"}, "notes_on_the_results": {"notes": ["The remaining notes are on the crystal's structure and ground state.", "The crystal lies 16 meV per atom above another structure of this formula, one built by analogy with a form of CaY₂S₄, in space group Pnma."]}, "run_times": {"this_property": ["r²SCAN+rVV10 single point with band energies, 6 runs (14 atoms, 24 k-points): from 13 s (bands at 40 k-points) to 29 s (bands at 320 k-points) on 16 vCPUs (AMD EPYC), summing to 2.2 min.", "BoltzTraP2, band interpolation and Boltzmann transport (14 atoms, 6 bands, 551 irreducible k-points): 22 s on 4 vCPUs (AMD EPYC).", "Together these used 37 vCPU-minutes."]}}